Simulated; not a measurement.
{"formula": "TiVS3", "space_group": "P2_1/m", "property": "magnetic ground state among collinear orders", "method": {"name": "r²SCAN", "program": "dft", "known_error": "On metals of V to Ni other than oxides and halides in our tests, it told rightly whether a magnet has a net moment or is an antiferromagnet in 82 of 96, made strong magnets' net moments 14% too large on average, and gave moments to 13 of 22 that have no magnetic order. Its competing phases and elements may have used any of our builds. Put on one zero, their energies agreed within 0.13 meV per atom in nine of ten, but about one magnetic run in fifty ended in another state."}, "notes": ["The moments are spins alone, and a site's is that within a sphere whose radius is about 0.4 of its atom's shortest bond.", "A label such as S2 counts that element's sites, in the structure's order.", "Plain r²SCAN's moments in the antiferromagnetic metals that we tested were about right where the measured ones are large, but 1 to 2 μB too high where those are about 2 μB or less. Plain r²SCAN also gives moments, small or large, to many metals that have no magnetic order.", "Without a U, r²SCAN can turn an insulating sulfide or selenide with moments into a metal, as r²SCAN did GaV₄S₈ in our tests, though most such metals had no gap in HSE06 either."], "caution": "Some of these results are doubtful; see the notes after them.", "values": {"magnetic_order": "antiferromagnetic", "kind_of_order_is_decided_in_this_method": true, "net_moment_μB_per_formula_unit": 0.0, "site_moments_μB": {"Ti": [0.39, -0.39], "V": [1.6, -1.6], "S2": [0.07, -0.07]}, "list_of_orders": [{"order": "the ground state's order (spins opposed in none of the V–V pairs at 3.04 Å, all at 6.00 Å, all at 6.09 Å and all at 6.95 Å)", "energy_meV_per_magnetic_atom": -12.0}, {"order": "parallel spins on V with Ti opposed", "energy_meV_per_magnetic_atom": 0}, {"order": "spins opposed in none of the V–V pairs at 3.04 Å, all at 6.00 Å, all at 6.09 Å and none at 6.95 Å (0.2 μB on Ti)", "energy_meV_per_magnetic_atom": 8.0}, {"order": "spins opposed in none of the V–V pairs at 3.04 Å, none at 6.00 Å, none at 6.09 Å and all at 6.95 Å (0.2 μB on Ti)", "energy_meV_per_magnetic_atom": 9.6}, {"order": "spins opposed in all of the V–V pairs at 3.04 Å, none at 6.00 Å, all at 6.09 Å and none at 6.95 Å (no moment on Ti)", "energy_meV_per_magnetic_atom": 100}]}, "structure": {"cell": {"a": 6.054, "b": 3.433, "c": 8.708, "beta": 103.97}, "sites": [["Ti", "2e", 0.2243, 0.25, 0.4926], ["V", "2e", 0.3828, 0.25, 0.8603], ["S", "2e", 0.5317, 0.25, 0.3367], ["S", "2e", 0.752, 0.25, 1.0023], ["S", "2e", 0.9875, 0.25, 0.6771]], "relaxed_in": "r²SCAN", "starting_structure": "a calculated one from the Alexandria database"}, "ground_state": {"method": "r²SCAN", "program": "dft", "energy_above_hull_meV_per_atom": 52}, "notes_on_the_results": {"notes": ["By their coarse meshes of k-points, the list's energies can be several meV off.", "Spins are parallel out to 5.73 Å, and opposed in all of the V–V pairs at 5.98 Å and in all at 6.05 Å. The spins form alternating (1 0 −1) layers, 5.5 Å apart.", "This is the lowest state found from 12 collinear starts. The list's distances and energies, per V, are from rougher runs with fewer k-points, on the structure relaxed from parallel spins. With the two compared states relaxed and with the full k-points, this state lies 14.0 meV per V below the state whose large V spins are parallel. The list leaves out further states, from +58 up."]}}